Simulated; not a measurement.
{"formula": "BiAlBr6", "space_group": "P-1", "property": "band gap under pressure", "method": {"name": "r²SCAN+rVV10, from cells of slightly less and more volume with the shape and atoms relaxed, at 0 K", "program": "dft", "known_error": "In our tests of r²SCAN on nine mostly stiff crystals without moments, the gap's dE/d ln V was on average 1.0 eV from the measured one and its dE/dP 7 meV per GPa, though a soft crystal's error per GPa can be many times that."}, "notes": ["Its molecules, chains or layers are only weakly bound to one another, so the modulus, and any slope per GPa, is rough.", "The slopes leave out spin–orbit coupling, which can change them.", "The remaining notes are on the crystal's structure and ground state.", "Without spin–orbit coupling, the gap in r²SCAN+rVV10 of a compound of Pb, Bi or Po can be far wider than the real one, as it is in PbTe and Bi₂Te₃.", "With spin–orbit coupling a gap in r²SCAN+rVV10 is usually too narrow, so it needn't be nearer the real one than the gap without."], "caution": "Some of these results are doubtful; see the notes after them.", "values": {"gap_slope_with_pressure_meV_per_GPa": 28.1, "gap_slope_with_log_volume_eV": -0.35, "least_direct_gap_slope_with_log_volume_eV": -0.35, "hydrostatic_bulk_modulus_GPa": 12.5}, "structure": {"cell": {"a": 7.604, "b": 7.715, "c": 9.662, "alpha": 103.99, "beta": 102.38, "gamma": 100.58}, "sites": [["Bi", "2i", 0.0196, 0.1968, 0.2075], ["Al", "2i", 0.2253, 0.3198, 0.6563], ["Br", "2i", 0.0869, 0.7588, 0.4597], ["Br", "2i", 0.2033, 0.9328, 0.0936], ["Br", "2i", 0.2102, 0.469, 0.1444], ["Br", "2i", 0.3194, 0.6314, 0.7926], ["Br", "2i", 0.3186, 0.1559, 0.8154], ["Br", "2i", 0.3672, 0.2589, 0.464]], "relaxed_in": "r²SCAN+rVV10", "starting_structure": "a measured one from the Crystallography Open Database"}, "ground_state": {"method": "r²SCAN+rVV10", "program": "dft", "energy_above_hull_meV_per_atom": 1, "band_gap_eV": 3.04, "band_gap_with_spin_orbit_eV": 2.25, "magnetic_order": "none"}, "notes_on_the_results": {"notes": ["With 2% less and more volume (steps of 0.02 in ln V), and the shape and atoms relaxed, the pressure changes by +0.28 and −0.23 GPa, which is a bulk modulus of 12.5 GPa. Each 1% of volume changes a by 0.44%, b by 0.28% and c by 0.24%, and the angles too.", "The r²SCAN+rVV10 gap changes by +7 meV when squeezed and by −7 meV when stretched, so dE/d ln V is −0.35 eV and dE/dP is 28.1 meV per GPa.", "The gap stays direct, so the least direct gap has nearly the same slope.", "A slope of under 1 eV in the volume is within the method's error, so even its sign is unsure."]}, "run_times": {"this_property": ["r²SCAN+rVV10 relaxation in a fixed cell, 11 runs (16 atoms, 96 k-points): from 19 s (1 step) to 60 s (7 steps) on 16 vCPUs (AMD EPYC), summing to 7.4 min.", "r²SCAN+rVV10 single point with band energies, 3 runs (16 atoms, bands at 79 k-points): from 15 s (3×3×3 k-mesh) to 16 s (18 k-points) on 16 vCPUs (AMD EPYC), summing to 46 s.", "Together these used 2.2 vCPU-hours."]}}